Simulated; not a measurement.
{"formula": "La5Pd2In", "space_group": "I4/mcm", "property": "Bader charges", "method": {"name": "r²SCAN, with Bader's analysis of the density", "program": "our DFT code", "known_error": "In our tests on over 100 crystals, our DFT code's and VASP's mean charges of an element differed by 0.01 e in the median, and by about 0.3 e at most, in perchlorates, where our DFT code's match a calculation with all the electrons."}, "notes": ["Sites are numbered by element in the order of the structure's list, and are given only where an element's atoms differ by 0.05 e or more.", "A Bader charge is not an oxidation state: in a salt it's usually smaller, and in an alloy it also counts how the atoms share the space.", "Our own script averages the atoms' charges, and gives any maximum of the density on a bond between two like atoms of a non-metal or metalloid to those atoms.", "Electrons between the atoms, as in an electride, count as an atom's unless the density has a maximum there."], "caution": "The crystal's structure or ground state is in some doubt; see the notes after the results.", "values": {"mean_charges_e": {"La": 1.06, "Pd": -1.7, "In": -1.89}, "charges_of_unlike_sites_e": {"La1": 1.14, "La2": 1.04}, "mean_basin_volumes_Å3": {"La": 27.5, "Pd": 30.2, "In": 41.7}}, "structure": {"cell": {"a": 8.266, "c": 14.04}, "sites": [["La", "4c", 0, 0, 0], ["La", "16l", 0.1587, 0.6587, 0.1409], ["Pd", "8h", 0.3681, 0.8681, 0], ["In", "4a", 0, 0, 0.25]], "relaxed_in": "r²SCAN", "starting_structure": "a calculated one from the Alexandria database"}, "ground_state": {"method": "r²SCAN", "program": "our DFT code", "energy_above_hull_meV_per_atom": 17, "magnetic_order": "ferromagnetic", "kind_of_order_is_decided_in_this_method": false}, "notes_on_the_results": {"notes": ["The remaining notes are on the crystal's structure and ground state.", "The magnetic order is undecided, since the lowest states are too close to rank with confidence. DFT often gives a metal weak moments that the real one lacks, so this one's may not be real."]}, "run_times": {"this_property": ["Our DFT code, r²SCAN single point with Bader charges (16 atoms, 200 k-points, spin-polarised): 3.1 min on 16 vCPUs (Intel Xeon)."]}}